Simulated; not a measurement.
{"reaction": "[ZnBr2]2 → 2 ZnBr2", "what": "Splitting the dimer of zinc dibromide, in the gas", "about": "Each species is calculated as one uncharged molecule in vacuum, in its lowest form found, whatever its form in a real solid, liquid or vapour. Molecules are chosen to fill series, and some have never been made.", "series": ["Splitting the dimer of MBr2, in the gas", "Splitting the dimer of ZnBrZ, in the gas", "Splitting the dimer of ZnZ2, in the gas"], "method": {"program": "The DFT code, in Gaussian basis sets, with all electrons and scalar relativity (X2C).", "structures": "Shapes, conformers and spins were searched with the learned potential OrbMol-v2. The lowest few of each spin were then relaxed in PBE0-D3(BJ), which also gave the harmonic vibrations. That used x2c-TZVPPall on C and H, and the energies' basis on other atoms.", "energies": "Single points on those structures, each with a search for lower electronic states, in x2c-TZVPPall (quadruple zeta from K on) with added diffuse functions, and with no counterpoise correction. Open shells are unrestricted, and so is a singlet where that lowers it. Each species has the spin that is lowest in ωB97M-V, which is the main method. ωB97M(2) is a double hybrid.", "CCSD(T)": "On restricted Hartree–Fock orbitals, in x2c-TZVPPall, plus MP2's change on going to x2c-QZVPPall with added diffuse functions. Hf to Hg instead have cc-pwCVTZ-PP and cc-pwCVQZ-PP, with core potentials. The valence is correlated, with any shells just under it, and the rest is frozen. It isn't extrapolated to a complete basis.", "thermal_terms": "An ideal gas at 1 bar, of rigid rotors with PBE0-D3(BJ)'s unscaled harmonic vibrations. The entropy of modes under about 100 cm⁻¹ is damped by Grimme's formula. Only one conformer counts, so entropies and free energies of floppy molecules are rough. All the methods share these terms, and the spin–orbit shift.", "charges_and_bond_orders": "Intrinsic charges and spin populations come from the DFT code's own form of intrinsic atomic orbitals, and bond orders are Wiberg–Mayer indices in similar orbitals.", "spin_orbit_coupling": "Only degenerate radicals' first-order lowering is counted, from their PBE0 orbitals, or for a free atom from the DFT code's built-in PBE atom."}, "check_against_measurements": "This reaction counts as unchecked, as the check had too few cases like it. On 20 measured enthalpies of splitting dimers (halides of Li, Na, K, Al, Ga, In, Sn and Fe, and Al2Me6), ωB97M-V is off by a mean of 5 kJ/mol (3.1%), and passes the marks that were set beforehand.", "check_of_the_search": "Of 139 random reactions that were searched again, with 2.5 times the effort and other random starts, 0 of 263 species and 2 of 32 saddles came out over 4 kJ/mol lower. The largest fall in a barrier was 41 kJ/mol (13%). The reaction enthalpies moved by a mean of 0.1 kJ/mol (0.04%). That leaves out 1 whose repeat hadn't ended.", "products_less_reactants": {"enthalpy_at_298_K_kJ_per_mol": {"ωB97M-V": 81.2, "PBE0-D3(BJ)": 86.5, "r²SCAN-D4": 87.1, "ωB97M(2)": 81.9, "CCSD(T)": 84.2}, "agreement": "The 5 values agree on its sign. They span 6 kJ/mol, or 7% of ωB97M-V's.", "its_parts_kJ_per_mol": {"ωB97M-V electronic energy": 83.4, "spin–orbit shift": 0.0, "PBE0-D3(BJ) zero-point energy": -1.2, "heating to 298 K": -1.1}, "PBE0-D3(BJ)_entropy_at_298_K_J_per_mol_K": 135, "ωB97M-V_Gibbs_energy_at_1_bar_kJ_per_mol": {"298 K": 41, "500 K": 11, "700 K": -18}, "D3(BJ)_dispersion's_part_of_PBE0's_value_kJ_per_mol": 15.2}, "ceilings_on_the_rate": {"method": "A rough ceiling, as no path was searched: the equilibrium constant, times the rate at which the two products would rejoin if every collision of hard spheres 5 Å across did so, and at most kT/h. A barrier to rejoining, a change of spin or the need to line up makes the real rate lower, perhaps by powers of ten. It's the forward rate alone, in the high-pressure limit, so a small molecule at a reactor's pressure can be far slower, and a surface far faster. The rates aren't checked against measurements, and an error of 10 kJ/mol changes one 8-fold at 300 °C. The methods share their entropies, whose error can be tenfold too, and isn't in the spread.", "200 °C": {"log10_of_the_rate_per_s": {"ωB97M-V": 7.6, "PBE0-D3(BJ)": 7.0, "r²SCAN-D4": 6.9, "ωB97M(2)": 7.5, "CCSD(T)": 7.2}, "spread_across_methods_in_powers_of_ten": 0.6, "in_ωB97M-V": {"set_by": "the products' parting", "ΔH_kJ_per_mol": 80, "log10_of_the_prefactor_of_exp(−ΔH/RT)_per_s": 16.4}}, "300 °C": {"log10_of_the_rate_per_s": {"ωB97M-V": 9.1, "PBE0-D3(BJ)": 8.7, "r²SCAN-D4": 8.6, "ωB97M(2)": 9.1, "CCSD(T)": 8.9}, "spread_across_methods_in_powers_of_ten": 0.5, "in_ωB97M-V": {"set_by": "the products' parting", "ΔH_kJ_per_mol": 79, "log10_of_the_prefactor_of_exp(−ΔH/RT)_per_s": 16.3}}, "400 °C": {"log10_of_the_rate_per_s": {"ωB97M-V": 10.3, "PBE0-D3(BJ)": 9.9, "r²SCAN-D4": 9.8, "ωB97M(2)": 10.2, "CCSD(T)": 10.0}, "spread_across_methods_in_powers_of_ten": 0.5, "in_ωB97M-V": {"set_by": "the products' parting", "ΔH_kJ_per_mol": 78, "log10_of_the_prefactor_of_exp(−ΔH/RT)_per_s": 16.3}}}, "species": [{"species": "[ZnBr2]2", "name": "zinc dibromide dimer", "formula": "Br4Zn2", "spin": "singlet", "starts_relaxed": {"by the learned potential": 40, "by DFT, until clearly higher": 3}, "in_PBE0-D3(BJ)": {"bonds_to_the_centre": [{"ligand": "Br", "count": 2, "binds": "bridging", "distances_Å": {"Zn–Br": [2.414, 2.415]}, "sum_of_those_bonds'_orders": 0.57, "ligand's_intrinsic_charge_e": -0.63}, {"ligand": "Br", "count": 2, "distances_Å": {"Zn–Br": 2.231}, "bond_order": 0.53, "relaxed_force_constant_N_per_m": 209, "ligand's_intrinsic_charge_e": -0.66}], "angles_degrees": {"Br–Zn–Br": [97, 131, 132]}, "distance_between_the_centres_Å": 3.196, "bond_order_between_the_centres": 0.0, "centre's_charge_e": {"intrinsic": 1.29, "Bader": 1.02}, "dipole_moment_D": 0.01, "highest_filled_level_eV": -8.28, "orbital_gap_eV": 6.31, "zero_point_energy_kJ_per_mol": 10.7, "entropy_at_298_K_J_per_mol_K": 454, "strongest_harmonic_infrared_bands_[cm⁻¹,km/mol]": [[168, 11], [227, 44], [327, 125]], "atoms_Å": "Zn 0.000 0.000 0.000; Br -0.033 -2.413 -0.102; Br -1.368 1.450 1.002; Zn 1.960 -2.085 -1.425; Br 1.989 0.328 -1.330; Br 3.332 -3.538 -2.415"}}, {"species": "ZnBr2", "name": "zinc dibromide", "formula": "Br2Zn", "spin": "singlet", "starts_relaxed": {"by the learned potential": 8, "by DFT, until clearly higher": 3}, "in_PBE0-D3(BJ)": {"bonds_to_the_centre": [{"ligand": "Br", "count": 2, "distances_Å": {"Zn–Br": 2.203}, "bond_order": 0.55, "relaxed_force_constant_N_per_m": 229, "ligand's_intrinsic_charge_e": -0.63}], "angles_degrees": {"Br–Zn–Br": [180]}, "centre's_charge_e": {"intrinsic": 1.27, "Bader": 0.97}, "dipole_moment_D": 0.0, "highest_filled_level_eV": -8.56, "orbital_gap_eV": 6.74, "zero_point_energy_kJ_per_mol": 4.8, "entropy_at_298_K_J_per_mol_K": 295, "strongest_harmonic_infrared_bands_[cm⁻¹,km/mol]": [[406, 55]], "atoms_Å": "Zn 0.000 0.000 0.000; Br -1.886 0.388 1.071; Br 1.885 -0.388 -1.071"}}], "notes_on_the_results": {"remarks": ["The dimer is bridged by 2 Br."]}, "run_times": ["search over shapes, conformers and spins, with the learned potential OrbMol-v2, 2 runs (3 to 6 atoms): 10 to 48 s each on 4 vCPUs (AMD EPYC, Intel Xeon).", "PBE0-D3(BJ) relaxations and vibrations, in the DFT code (6 atoms): 779 s on 8 vCPUs (AMD EPYC).", "single points in four functionals, with PBE0's charges and bond orders, in the DFT code (6 atoms): 176 s on 8 vCPUs (AMD EPYC).", "PBE0-D3(BJ) relaxations and vibrations, in the DFT code (3 atoms): 164 s on 4 vCPUs (AMD EPYC).", "single points in four functionals, with PBE0's charges and bond orders, in the DFT code (3 atoms): 58 s on 4 vCPUs (AMD EPYC).", "CCSD(T) in a triple-zeta basis, and MP2 in a quadruple-zeta one, in the DFT code (6 atoms): 394 s on 16 vCPUs (AMD EPYC).", "CCSD(T) in a triple-zeta basis, and MP2 in a quadruple-zeta one, in the DFT code (3 atoms): 13 s on 8 vCPUs (AMD EPYC)."]}